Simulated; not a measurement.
{"formula": "Ra2AmTaO6", "space_group": "R-3", "property": "effective masses", "method": {"name": "r²SCAN without spin–orbit coupling or phonons, as the bare bands' conductivity masses, averaged over each edge's carriers at 300 K", "program": "The DFT code and BoltzTraP2 26.3.1"}, "notes": ["A carrier's mass is the harmonic mean over directions.", "The distance to the next band is the least at one k-point, among the states within 0.1 eV of the edge.", "A density-of-states mass is that of one band with both spins which would hold as many carriers.", "The moments are held in their order, which a real crystal may have lost at 300 K. Another order, even of nearly the same energy, can halve or double a heavy mass.", "In reality an actinide's 5f bands are much changed by spin–orbit coupling and by correlation, which are left out, so the figures for any edge that is made of them are only a rough guide.", "Coordinates of k are in the reciprocal axes of the conventional cell.", "The remaining notes are on the crystal's structure and ground state.", "Nearly all the compounds of Am and Ra from which the hull is built are copies of like elements' compounds, so a missing competing phase is likelier than usual.", "A partly filled 5f shell has several states in r²SCAN, and a calculation can end in one that is up to 0.1 eV per atom above the lowest, with another gap and another ranking of the magnetic orders. An order of the 5f electrons can distort a crystal far more here than it really does: in our tests it strained a cubic one by 3.5%. In our tests against measurement, r²SCAN bound trivalent americium too weakly, by about 0.8 eV for each Am atom, and tetravalent by 0.4. So it can make americium divalent where it really isn't.", "The ground state's moments on americium are the spins alone, without the orbital moments that spin–orbit coupling brings. In trivalent americium, the usual kind, the orbital moment cancels the spin, so americium may really have no moment.", "r²SCAN puts the filled 5f levels of americium too high and the empty ones too low, so the real gap may be much wider than r²SCAN's, as it was by 1.5 to 2 eV in our tests of three dioxides.", "With spin–orbit coupling a gap in r²SCAN is usually too narrow, so it needn't be nearer the real one than the gap without.", "r²SCAN can choose the wrong magnetic order, or give one to a crystal that really has none."], "caution": "Some of these results are doubtful; see the notes after them.", "values": {"electron_mass_mₑ": 3.7, "electron_masses_by_direction_mₑ": {"in the ab plane": 3.8, "along c": 3.4}, "electron_density_of_states_mass_mₑ": 2.2, "effective_density_of_conduction_states_at_300_K_per_cm3": 8.3e+19, "conduction_bottom_at": "zone-boundary point k = (0, 0, 1.5)", "distance_to_the_next_conduction_band_of_its_spin_eV": 1.7, "distance_to_the_conduction_bottom_of_the_other_spin_eV": 1.47, "hole_mass_mₑ": 3.1, "hole_masses_by_direction_mₑ": {"in the ab plane": 3.2, "along c": 3.0}, "hole_density_of_states_mass_mₑ": 4.7, "effective_density_of_valence_states_at_300_K_per_cm3": 2.6e+20, "valence_top_at": "Γ", "distance_to_the_next_valence_band_of_its_spin_eV": 0.0, "distance_to_the_valence_top_of_the_other_spin_eV": 2.4}, "structure": {"cell": {"a": 6.148, "c": 14.889}, "sites": [["Ra", "6c", 0, 0, 0.2509], ["Am", "3a", 0, 0, 0], ["Ta", "3b", 0, 0, 0.5], ["O", "18f", 0.0274, 0.5003, 0.2447]], "relaxed_in": "r²SCAN", "starting_structure": "a guess, made by putting other elements into another crystal's structure, with its cell estimated from like compounds, by learned potentials and a fit to DFT's volumes"}, "ground_state": {"method": "r²SCAN", "program": "dft", "energy_above_hull_meV_per_atom": 0, "magnetic_order": "ferromagnetic", "kind_of_order_is_decided_in_this_method": false}, "notes_on_the_results": {"notes": ["Two bands of one spin meet at the valence top, to within 5 meV.", "The gap of these bands, 0.48 eV, is well under HSE06's, 2.93, so their edges may be other states than the real ones, or have other shapes.", "The remaining notes are on the crystal's structure and ground state.", "The crystal's relaxation began in space group I4/m with 10 atoms in the primitive cell, and didn't keep that symmetry.", "The magnetic order is undecided, since an order that lay near or below parallel spins in rougher runs has no final run on this structure.", "The starting and relaxed structures are both distorted forms of one more symmetric crystal, but about different axes of it. The given structure, and any values by direction, are those of one domain of that distortion. A mixture of domains, or warmth, could average the distortion out."], "on_the_method": {"known_error": "We have no test on magnets or on bands as narrow as its electrons' and holes', whose masses depend strongly on the functional, and whose real carriers often hop as small polarons."}}, "run_times": {"this_property": ["r²SCAN single point with band energies, 5 runs (10 atoms, 6×6×6 k-mesh, spin-polarised): from 28 s (bands at 172 k-points) to 56 s (bands at 320 k-points) on 16 vCPUs (AMD EPYC), summing to 3.0 min.", "BoltzTraP2, band interpolation and Boltzmann transport (10 atoms, 3 bands, 700 irreducible k-points): 11 s on 4 vCPUs (Intel Xeon).", "Together these used 49 vCPU-minutes."]}}